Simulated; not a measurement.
{"formula": "TeO3", "space_group": "R-3c", "property": "band gap under pressure", "method": {"name": "r²SCAN, from cells of slightly less and more volume with the shape and atoms relaxed, at 0 K", "program": "dft", "known_error": "In our tests of r²SCAN on nine mostly stiff crystals without moments, the gap's dE/d ln V was on average 1.0 eV from the measured one and its dE/dP 7 meV per GPa, though a soft crystal's error per GPa can be many times that."}, "notes": ["The slopes leave out spin–orbit coupling, which can change them.", "The remaining notes are on the crystal's structure and ground state.", "The gap in r²SCAN is typically 20 to 30% too narrow, by our tests."], "structure": {"cell": {"a": 4.945, "c": 13.079}, "sites": [["Te", "6b", 0, 0, 0], ["O", "18e", 0.3644, 0, 0.25]], "relaxed_in": "r²SCAN", "starting_structure": "a measured one from the Crystallography Open Database"}, "values": {"gap_slope_with_pressure_meV_per_GPa": 54.5, "gap_slope_with_log_volume_eV": -5.69, "least_direct_gap_slope_with_log_volume_eV": -6.17, "hydrostatic_bulk_modulus_GPa": 104}, "ground_state": {"method": "r²SCAN", "program": "dft", "energy_above_hull_meV_per_atom": 0, "band_gap_eV": 1.96, "band_gap_with_spin_orbit_eV": 1.96, "magnetic_order": "none"}, "notes_on_the_results": {"notes": ["With 2% less and more volume (steps of 0.02 in ln V), and the shape and atoms relaxed, the pressure changes by +2.15 and −2.02 GPa, which is a bulk modulus of 104 GPa. Each 1% of volume changes a by 0.47% and c by 0.06%.", "The r²SCAN gap changes by +112 meV when squeezed and by −116 meV when stretched, so dE/d ln V is −5.69 eV and dE/dP is 54.5 meV per GPa.", "The least direct gap changes by +121 meV when squeezed and by −126 meV when stretched, so its dE/d ln V is −6.17 eV and its dE/dP is 59.1 meV per GPa."]}, "run_times": {"this_property": ["r²SCAN relaxation in a fixed cell, 5 runs (8 atoms, 432 k-points): from 5 s (1 step) to 17 s (3 steps) on 4 vCPUs (AMD EPYC), summing to 54 s.", "r²SCAN single point with band energies, 3 runs (8 atoms, 100 k-points, bands at 34 k-points): 3 to 6 s each on 4 vCPUs, summing to 13 s.", "Together these used 4.5 vCPU-minutes."]}}